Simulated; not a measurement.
{"material": "amorphous Ta₆₉La₃₁ oxide", "family": "amorphous high-κ oxides", "design": {"base": "Ta", "second": "La", "second_percent": 31, "third": null, "third_percent": 0, "fourth": null, "fourth_percent": 0, "nitrogen": 0}, "nominal_atomic_percent": {"La": 9.72, "O": 68.65, "Ta": 21.63}, "method": "One cell of this glass, which learned potentials quenched from the melt and DFT then relaxed. One cell's values scatter about the glass's. Springs kept the hot anions from pairing. So fast a quench leaves more disorder than a real glass has, and the composition may really crystallise or unmix. VASP then calculated the cells in r²SCAN+rVV10 at one k-point, without spin. A cell counts as relaxed if no force is over 0.15 eV/Å. A learned potential proposes how the ions follow a strain or a field, and directions in which it slides are pinned. That can leave one cell's modulus a fifth too high. The moduli are Voigt's averages, an upper bound. Neighbours are counted within 1.32 times the cation's usual distance to its three nearest anions, and their means are over the cations. The mean bond length averages each kind of bond's median. The formation energy is from the elements' crystals and molecules, whose runs had their own cutoff and k-meshes, with no correction. The electrons' responses are plain r²SCAN's. The spectrum is of independent electrons on a finer mesh, with the empty bands raised by HSE06's shift. Tauc's line is fitted where α is 30,000 to 200,000 per cm, and no gap is given where it ends well below the cells' lowest transitions. The index is at 633 nm, from ε∞ in a finite field, with that spectrum's dispersion.", "check_against_measurements": {"summary": "Against measurements on dense films and bulk glasses of oxides and oxynitrides, this method's mean error, and its root-mean-square error in a change, were: density 1% low and 5% (45 cases); Young's modulus 18% low and 21% (29 cases); index 1% high and 3% (34 cases); dielectric constant κ 3% low and 37% (76 cases); Tauc gap 13% low and 23% (31 cases, and 1 with no value). Over amorphous materials of all sorts, they were 1% high and 2% for 50 bond lengths, and 1% high and 13% for 53 coordination numbers. No formation energy or thermal conductivity was compared.", "properties": {"density": {"bar": "met", "least_change_taken_as_resolved": "12%"}, "Young's modulus": {"bar": "missed, with an error in a change of 21% (23% among films), against a bar of 11% and 64% for predicting no change", "least_change_taken_as_resolved": "26%"}, "refractive index": {"bar": "missed, with an error in a change of 4.1% among films, against a bar of 3.5% and 19% for predicting no change", "least_change_taken_as_resolved": "7%"}, "dielectric constant κ": {"bar": "missed, with an error in a change of 37% (45% among films), against a bar of 15% and 90% for predicting no change", "least_change_taken_as_resolved": "57%"}, "Tauc gap": {"bar": "missed, with an error in a change of 23%, against a bar of 9% and 39% for predicting no change", "least_change_taken_as_resolved": "26%"}, "mean bond length": {"bar": "missed, with an error in a change of 2.7% among films, against a bar of 2% and 22% for predicting no change", "least_change_taken_as_resolved": "4%"}, "mean coordination number": {"bar": "missed, with an error in a change of 13% (15% among films), against a bar of 10% and 69% for predicting no change", "least_change_taken_as_resolved": "17%"}}}, "known_limit": "In the comparison with measurements, five of nine films with much La or Zr had a calculated κ of 1.6 to 1.8 times the measured one, though two of LaLuO₃ had a third too little. So a rise in κ that comes from adding either may not be real.", "atoms_in_the_cell": {"La": 10, "O": 70, "Ta": 22}, "density_g_per_cm3": 7.565, "mean_coordination": 6.281, "mean_bond_length_angstrom": 2.163, "formation_energy_ev_per_atom": -3.301, "static_dielectric_constant": 21.497, "refractive_index": 2.096, "tauc_gap_ev": 4.893, "electronic_dielectric_constant": 4.232, "hse06_gap_between_levels_at_gamma_ev": 4.799, "failures": ["It gave no elastic constants. They came out unstable, which this method's noise can cause."], "structure_from_the_learned_potential": {"cubic_cell_side_angstrom": 11.324, "positions_angstrom": {"La": [[5.036, 6.229, 9.203], [2.615, 1.411, 4.872], [1.396, 7.828, 10.586], [6.516, 0.897, 0.278], [11.05, 2.082, 10.234], [3.967, 9.011, 3.088], [9.67, 0.467, 4.222], [2.569, 5.409, 4.689], [8.834, 7.61, 8.374], [7.921, 5.02, 4.998]], "O": [[8.391, 1.691, 8.285], [3.938, 10.319, 7.873], [3.246, 7.857, 9.151], [3.961, 8.521, 5.449], [4.739, 7.573, 0.313], [7.638, 0.675, 5.468], [0.152, 9.861, 3.098], [3.823, 4.206, 8.4], [6.165, 9.257, 4.522], [5.124, 6.036, 5.181], [2.743, 10.964, 3.112], [4.508, 10.876, 10.571], [5.281, 7.841, 7.476], [5.022, 1.368, 7.004], [0.681, 1.285, 3.236], [8.109, 7.821, 1.537], [0.032, 7.101, 8.673], [3.745, 3.434, 4.293], [1.502, 9.009, 7.247], [9.394, 9.557, 9.802], [5.404, 2.082, 9.775], [6.72, 3.101, 4.112], [3.31, 4.144, 1.825], [6.004, 9.139, 2.007], [10.421, 1.845, 5.871], [8.987, 9.394, 4.413], [0.263, 6.099, 0.744], [10.316, 7.839, 6.225], [7.073, 4.744, 9.335], [4.62, 4.49, 10.939], [10.503, 0.228, 8.343], [11.298, 3.389, 0.859], [5.025, 1.272, 4.294], [2.595, 6.707, 6.882], [4.939, 1.85, 1.652], [1.136, 7.661, 4.819], [7.316, 3.143, 0.577], [6.89, 3.406, 6.731], [3.69, 6.707, 2.705], [7.321, 7.118, 3.996], [6.829, 7.764, 9.75], [8.542, 10.423, 2.135], [8.874, 0.554, 10.71], [9.215, 3.681, 9.978], [5.66, 4.806, 2.467], [2.001, 3.498, 10.701], [10.543, 8.599, 0.555], [6.638, 11.19, 8.961], [9.13, 4.981, 1.721], [8.414, 9.755, 7.44], [11.194, 10.33, 5.69], [0.904, 4.536, 2.856], [2.219, 9.71, 0.689], [0.176, 3.055, 8.207], [10.028, 4.155, 4.432], [10.214, 7.298, 3.125], [1.831, 0.644, 6.924], [1.373, 10.425, 9.433], [3.073, 1.303, 9.371], [9.323, 4.426, 7.126], [2.659, 6.032, 0.26], [1.512, 3.292, 5.599], [7.428, 6.773, 6.59], [9.449, 2.162, 2.576], [9.093, 6.38, 10.865], [6.556, 5.988, 0.427], [0.344, 5.408, 6.217], [7.329, 9.874, 11.289], [1.928, 0.993, 0.559], [10.919, 11.262, 0.795]], "Ta": [[5.946, 7.568, 5.64], [2.624, 11.057, 10.688], [3.459, 8.536, 7.334], [6.603, 8.125, 0.257], [7.563, 8.856, 3.256], [4.89, 0.46, 8.661], [10.334, 3.738, 2.602], [0.617, 10.754, 7.379], [4.5, 5.766, 1.245], [1.608, 4.552, 1.012], [3.74, 3.189, 9.861], [9.354, 10.252, 0.39], [7.931, 4.674, 11.179], [10.85, 8.563, 4.442], [9.934, 6.913, 1.194], [0.676, 7.072, 6.904], [6.289, 1.833, 5.591], [8.626, 11.022, 8.712], [1.142, 11.224, 2.12], [5.069, 3.083, 3.012], [8.155, 3.514, 8.245], [11.16, 3.433, 6.436]]}}, "structure_relaxed_by_dft": {"cubic_cell_side_angstrom": 11.252, "positions_angstrom": {"La": [[4.96, 6.194, 9.129], [2.459, 1.516, 4.898], [1.361, 7.788, 10.569], [6.541, 0.898, 0.31], [10.975, 2.034, 10.164], [3.919, 9.09, 3.065], [9.588, 0.518, 4.27], [2.644, 5.47, 4.642], [8.777, 7.537, 8.286], [7.864, 4.963, 4.854]], "O": [[8.341, 1.634, 8.084], [3.968, 10.211, 7.826], [3.191, 7.804, 9.08], [3.921, 8.405, 5.371], [4.689, 7.558, 0.235], [7.55, 0.682, 5.414], [0.038, 9.91, 3.049], [3.81, 4.172, 8.348], [6.111, 9.231, 4.488], [5.116, 5.928, 5.124], [2.579, 10.987, 3.215], [4.523, 10.78, 10.524], [5.257, 7.771, 7.394], [4.955, 1.357, 6.956], [0.531, 1.504, 3.071], [8.058, 7.788, 1.524], [0.041, 7.011, 8.648], [3.721, 3.425, 4.284], [1.484, 8.963, 7.194], [9.383, 9.443, 9.713], [5.439, 2.083, 9.7], [6.641, 3.064, 4.02], [3.332, 4.142, 1.848], [5.96, 9.155, 1.95], [10.851, 1.642, 5.883], [8.921, 9.39, 4.407], [0.279, 6.059, 0.781], [10.259, 7.885, 6.224], [6.978, 4.721, 9.261], [4.62, 4.49, 10.883], [10.474, 0.25, 8.318], [11.194, 3.375, 0.823], [4.906, 1.239, 4.202], [2.563, 6.625, 6.846], [4.837, 1.817, 1.558], [1.147, 7.656, 4.763], [7.218, 3.161, 0.68], [6.769, 3.405, 6.625], [3.715, 6.787, 2.695], [7.274, 7.105, 3.952], [6.809, 7.693, 9.662], [8.478, 10.382, 2.107], [8.839, 0.535, 10.599], [9.053, 3.556, 9.895], [5.636, 4.814, 2.481], [2.026, 3.486, 10.665], [10.47, 8.485, 0.605], [6.624, 11.103, 8.897], [9.152, 4.896, 1.907], [8.371, 9.68, 7.355], [11.208, 10.286, 5.602], [0.925, 4.424, 2.873], [2.208, 9.692, 0.79], [0.161, 3.121, 8.2], [9.954, 3.749, 4.483], [10.128, 7.256, 3.18], [1.987, 0.615, 6.969], [1.392, 10.357, 9.394], [3.087, 1.288, 9.356], [9.233, 4.327, 7.041], [2.655, 6.009, 0.297], [1.626, 3.472, 5.735], [7.4, 6.679, 6.51], [9.245, 2.004, 2.431], [9.035, 6.223, 10.877], [6.51, 5.992, 0.465], [0.176, 5.426, 6.104], [7.333, 9.814, 11.167], [1.935, 1.042, 0.572], [10.883, 11.186, 0.682]], "Ta": [[5.914, 7.496, 5.554], [2.639, 10.991, 10.656], [3.432, 8.471, 7.269], [6.55, 8.089, 0.23], [7.514, 8.868, 3.216], [4.877, 0.448, 8.613], [10.309, 3.473, 2.604], [0.653, 10.738, 7.32], [4.5, 5.783, 1.25], [1.587, 4.521, 1.032], [3.755, 3.169, 9.824], [9.322, 10.123, 0.37], [7.833, 4.626, 11.055], [10.798, 8.593, 4.441], [9.852, 6.778, 1.312], [0.651, 7.021, 6.868], [6.166, 1.82, 5.498], [8.589, 10.943, 8.643], [1.075, 0.003, 2.086], [4.966, 3.069, 2.922], [8.023, 3.45, 8.133], [11.123, 3.424, 6.406]]}}, "run_times": ["melt and quench on the learned potential PET-MAD-S 1.6 (with VASP's single points, to correct its pressure), 6 runs (102 atoms): 4,970 to 8,666 s each on 4 vCPUs (AMD EPYC, Intel Xeon).", "r²SCAN+rVV10 relaxation in VASP, 6 runs (102 atoms): 868 to 3,652 s each on 16 vCPUs (AMD EPYC, Intel Xeon).", "r²SCAN response to a field in VASP, 4 runs (102 atoms): 2,252 to 4,340 s each on 16 vCPUs (AMD EPYC, Intel Xeon).", "r²SCAN+rVV10 force constants in VASP, 4 runs (102 atoms): 817 to 1,927 s each on 16 vCPUs (AMD EPYC).", "r²SCAN+rVV10 elastic constants in VASP, with no result: 1,666 s on 16 vCPUs (AMD EPYC).", "HSE06 levels in VASP, 4 runs (102 atoms): 387 to 730 s each on 16 vCPUs (AMD EPYC).", "r²SCAN optical spectrum in VASP, 4 runs (102 atoms): 816 to 1,648 s each on 16 vCPUs (AMD EPYC, Intel Xeon).", "r²SCAN+rVV10 elastic constants in VASP, 5 runs (102 atoms): 1,815 to 3,000 s each on 16 vCPUs (AMD EPYC)."]}